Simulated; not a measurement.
{"material": "Sb(0001) on N-ended Ta₂N(−12−11) (ε-Fe₂N structure)", "family": "metal films on conducting carbides and nitrides", "design": {"metal": "Sb(0001)", "substrate": "Ta2N(-12-11):N"}, "interface": "Sb(0001) on N-ended Ta₂N(−12−11) (ε-Fe₂N structure)", "metal_structure": "α-arsenic", "model": "A clean film on a clean face, at 0 K. It is strained to a common cell with at least six of its atoms to a layer, and never to a smaller one or a multiple of that, even where the two lattices match, so it usually meets the face at many different sites. The work of adhesion is the work to part them, or twice the metal's surface energy if that is less. The contact angle follows from it by the Young–Dupré equation.", "method": "r²SCAN+rVV10 with PAW at 450 eV, in the DFT code. The learned potential PET-MAD searched for the face's reconstruction and the film's placing, and DFT relaxed the lowest that it found, with the ceramic's lower half held and the film's outer layers rigid. There is no dipole correction. Each material's crystal and surface energy, and an insulator's band edges, were calculated once beforehand, and aren't among this design's timed runs.", "check_against_measurements": {"summary": "The work of adhesion was compared with published wetting, mostly read at second hand (Samsonov 1980, Xiao 1996, Nicholas 1998, Frage 2002, and others). Nearly all is of liquid drops, whose works were divided by 0.78, the median ratio of the liquids' measured tensions to the calculated surface energies. Only six pairs on these crystals were scored, too few for a verdict. Changes between Ag, Cu, Co and Ni on TiN were 0.89 J/m² off, against 1.68 for predicting none. The one change of substrate was 2.7 J/m² off, against a single doubtful angle for Co on ZrN, so the least change is supported only for a change of metal. On TiN and TiC, Ag, Cu, Co and Sn came out 0.5 to 1.2 J/m² too high. Pairs that reacted in the laboratory or were disputed were left out, though some are allowed here, such as Co on TiC. The angle was not scored, and the height is unchecked. Those six are all on the rock salt structure. Two that were found later, Cu on Mo₂C and Ag on Ti₂SnC, were missed by 0.1 and 0.2 J/m². The second was calculated to wet fully, so its value is just twice silver's surface energy. The other structures are unchecked, as are films of Sb, Bi and compounds.", "properties": {"work of adhesion": {"bar": "missed, with an error in a change of 1.30 J/m² where at most 0.45 was allowed, on 4 independent changes where 8 were needed", "least_change_taken_as_resolved": "1.5 J/m²"}}}, "known_limit": "The work to part is the strained film's, while the metal's surface energy is the unstrained one. The contact angle, the cap on the work of adhesion and any interface energy therefore mix the two, and may be biased where the strain changes the film's area by over 5%, as it does in this cell. The size of that bias wasn't calculated.", "warnings": ["This face's ending names its highest atoms, or an ionic crystal's highest cation, which needn't make up its whole outer plane.", "To fit the cell, the film is strained by over 7% in one direction, far more than a thick film would hold. The work to part is that strained film's, while the metal's surface energy, which sets the contact angle and caps the work of adhesion, is the unstrained one."], "work_of_adhesion_J_per_m2": 0.6, "work_to_part_J_per_m2": 1.18, "work_to_part_before_sides_relax_J_per_m2": 1.68, "work_to_part_by_PET_MAD_J_per_m2": 0.88, "given_back_as_sides_relax_J_per_m2": {"film": 0.31, "ceramic": 0.19}, "contact_angle_degrees": 0, "metal_surface_energy_J_per_m2": 0.3, "ceramic_surface_energy_mean_of_both_faces_J_per_m2": 2.78, "first_layer_above_highest_ceramic_atom_angstrom": 1.69, "first_layer_to_nearest_ceramic_atom": {"Sb–Ta": {"least_angstrom": 2.81, "mean_angstrom": 2.91, "film_atoms": 7, "film_atoms_near_the_least": 7, "near_means_within_angstrom": 0.35}, "Sb–N": {"least_angstrom": 2.46, "mean_angstrom": 3.03, "film_atoms": 7, "film_atoms_near_the_least": 2, "near_means_within_angstrom": 0.35}}, "in_the_top_angstrom_of_a_cell_of_the_bare_face": "3 N and 2 Ta", "area_angstrom2": 102.1, "film_principal_strains": [-0.0224, -0.0801], "angle_as_laid_between_film_shortest_in_plane_bond_and_face_shortest_repeat_degrees": 14.5, "k_mesh": [4, 2, 1], "crystals": ["Ta₂N is indexed in P-31m, with a = 5.279 Å, c = 4.921 Å, as DFT relaxed it. It started from the Materials Project's entry mp-1079438, which PET-MAD relaxed first.", "Sb is indexed in R-3m, with a = 4.328 Å, c = 11.344 Å, as DFT relaxed it. It started from the Crystallography Open Database's entry 9009655, which PET-MAD relaxed first."], "structure_relaxed_by_PET_MAD": {"cell_angstrom": [[7.217, 0.0, 0.0], [2.849, 14.149, 0.0], [0.0, 0.0, 30.39]], "elements": ["Ta", "Ta", "Ta", "Ta", "Ta", "Ta", "N", "N", "N", "N", "Ta", "Ta", "Ta", "Ta", "Ta", "Ta", "N", "N", "Ta", "Ta", "Ta", "Ta", "Ta", "Ta", "N", "N", "N", "N", "Ta", "Ta", "Ta", "Ta", "Ta", "Ta", "N", "N", "Ta", "Ta", "Ta", "Ta", "Ta", "Ta", "N", "N", "N", "N", "Ta", "Ta", "Ta", "Ta", "Ta", "Ta", "N", "N", "Ta", "Ta", "Ta", "Ta", "Ta", "Ta", "N", "N", "N", "N", "Ta", "Ta", "Ta", "Ta", "Ta", "Ta", "N", "N", "Sb", "Sb", "Sb", "Sb", "Sb", "Sb", "Sb", "Sb", "Sb", "Sb", "Sb", "Sb", "Sb", "Sb", "Sb", "Sb", "Sb", "Sb", "Sb", "Sb", "Sb", "Sb", "Sb", "Sb", "Sb", "Sb", "Sb", "Sb", "Sb", "Sb", "Sb", "Sb", "Sb", "Sb", "Sb", "Sb", "Sb", "Sb", "Sb", "Sb", "Sb", "Sb"], "positions_angstrom": [[1.958, 1.602, 5.676], [3.382, 8.676, 5.676], [7.266, 3.865, 5.649], [8.69, 10.94, 5.649], [5.224, 6.359, 5.649], [6.648, 13.434, 5.649], [7.007, 1.796, 5.5], [8.431, 8.871, 5.5], [3.145, 6.513, 5.501], [4.569, 13.588, 5.501], [2.906, 4.387, 5.88], [4.33, 11.462, 5.88], [4.875, 1.981, 5.88], [6.3, 9.056, 5.88], [8.278, 6.776, 5.95], [9.702, 13.851, 5.95], [6.759, 5.533, 6.813], [8.183, 12.608, 6.813], [5.252, 4.3, 7.81], [6.677, 11.374, 7.81], [7.16, 1.908, 7.843], [8.584, 8.983, 7.843], [3.284, 6.642, 7.844], [4.708, 13.716, 7.844], [3.113, 4.486, 7.971], [4.538, 11.561, 7.971], [5.013, 2.166, 7.97], [6.437, 9.24, 7.97], [4.836, 0.018, 8.198], [6.26, 7.093, 8.198], [0.973, 4.736, 8.197], [2.398, 11.811, 8.197], [2.894, 2.368, 8.208], [4.318, 9.442, 8.208], [1.424, 1.166, 9.18], [2.849, 8.241, 9.18], [8.588, 7.027, 10.17], [10.011, 14.1, 10.149], [3.298, 4.665, 10.176], [4.756, 11.747, 10.159], [5.209, 2.337, 10.151], [6.665, 9.408, 10.172], [5.028, 0.2, 10.354], [6.449, 7.27, 10.355], [1.176, 4.897, 10.392], [2.61, 11.96, 10.339], [0.967, 2.76, 10.532], [2.358, 9.828, 10.501], [2.882, 0.385, 10.528], [4.309, 7.46, 10.504], [6.26, 5.125, 10.618], [7.681, 12.204, 10.598], [4.75, 3.903, 11.564], [6.189, 10.982, 11.56], [3.249, 2.655, 12.467], [4.673, 9.747, 12.425], [5.19, 0.358, 12.488], [6.569, 7.411, 12.5], [1.352, 5.009, 12.619], [2.789, 12.074, 12.463], [1.16, 2.843, 12.759], [2.579, 9.948, 12.671], [3.047, 0.56, 12.702], [4.442, 7.676, 12.705], [4.238, 5.568, 12.816], [5.762, 12.618, 12.862], [6.296, 3.047, 12.758], [7.71, 10.21, 12.851], [0.93, 0.719, 12.899], [2.308, 7.84, 12.835], [8.032, 6.683, 13.597], [9.508, 13.637, 13.63], [14.908, 16.662, 15.096], [11.351, 14.756, 15.767], [15.165, 12.523, 14.835], [14.742, 20.59, 15.567], [18.435, 18.761, 15.6], [14.702, 24.928, 15.094], [18.398, 23.03, 15.537], [12.615, 16.85, 17.18], [15.978, 14.506, 16.951], [12.91, 12.725, 17.039], [12.342, 20.87, 17.128], [15.992, 18.585, 17.147], [19.624, 25.072, 17.084], [15.889, 22.872, 16.926], [17.44, 16.96, 19.598], [13.94, 14.939, 19.598], [10.44, 12.918, 19.598], [17.223, 21.003, 19.598], [13.723, 18.982, 19.598], [17.006, 25.046, 19.598], [13.506, 23.024, 19.598], [15.035, 16.96, 21.108], [11.535, 14.939, 21.108], [15.252, 12.918, 21.108], [14.818, 21.003, 21.108], [18.534, 18.982, 21.108], [14.601, 25.046, 21.108], [18.317, 23.025, 21.108], [12.629, 16.961, 23.379], [16.346, 14.939, 23.379], [12.846, 12.918, 23.379], [12.412, 21.003, 23.379], [16.129, 18.982, 23.379], [19.412, 25.046, 23.379], [15.912, 23.025, 23.379], [17.44, 16.96, 24.89], [13.94, 14.939, 24.89], [10.44, 12.918, 24.89], [17.223, 21.003, 24.89], [13.723, 18.982, 24.89], [17.006, 25.046, 24.89], [13.506, 23.024, 24.89]]}, "structure_relaxed_by_DFT": {"cell_angstrom": [[7.217, 0.0, 0.0], [2.849, 14.149, 0.0], [0.0, 0.0, 30.39]], "elements": ["Ta", "Ta", "Ta", "Ta", "Ta", "Ta", "N", "N", "N", "N", "Ta", "Ta", "Ta", "Ta", "Ta", "Ta", "N", "N", "Ta", "Ta", "Ta", "Ta", "Ta", "Ta", "N", "N", "N", "N", "Ta", "Ta", "Ta", "Ta", "Ta", "Ta", "N", "N", "Ta", "Ta", "Ta", "Ta", "Ta", "Ta", "N", "N", "N", "N", "Ta", "Ta", "Ta", "Ta", "Ta", "Ta", "N", "N", "Ta", "Ta", "Ta", "Ta", "Ta", "Ta", "N", "N", "N", "N", "Ta", "Ta", "Ta", "Ta", "Ta", "Ta", "N", "N", "Sb", "Sb", "Sb", "Sb", "Sb", "Sb", "Sb", "Sb", "Sb", "Sb", "Sb", "Sb", "Sb", "Sb", "Sb", "Sb", "Sb", "Sb", "Sb", "Sb", "Sb", "Sb", "Sb", "Sb", "Sb", "Sb", "Sb", "Sb", "Sb", "Sb", "Sb", "Sb", "Sb", "Sb", "Sb", "Sb", "Sb", "Sb", "Sb", "Sb", "Sb", "Sb"], "positions_angstrom": [[1.958, 1.602, 5.676], [3.382, 8.676, 5.676], [7.266, 3.865, 5.649], [8.69, 10.94, 5.649], [5.224, 6.359, 5.649], [6.648, 13.434, 5.649], [7.007, 1.796, 5.5], [8.431, 8.871, 5.5], [3.145, 6.513, 5.501], [4.569, 13.588, 5.501], [2.906, 4.387, 5.88], [4.33, 11.462, 5.88], [4.875, 1.981, 5.88], [6.3, 9.056, 5.88], [8.278, 6.776, 5.95], [9.702, 13.851, 5.95], [6.759, 5.533, 6.813], [8.183, 12.608, 6.813], [5.252, 4.3, 7.81], [6.677, 11.374, 7.81], [7.16, 1.908, 7.843], [8.584, 8.983, 7.843], [3.284, 6.642, 7.844], [4.708, 13.716, 7.844], [3.113, 4.486, 7.971], [4.538, 11.561, 7.971], [5.013, 2.166, 7.97], [6.437, 9.24, 7.97], [4.836, 0.018, 8.198], [6.26, 7.093, 8.198], [0.973, 4.736, 8.197], [2.398, 11.811, 8.197], [2.894, 2.368, 8.208], [4.318, 9.442, 8.208], [1.424, 1.166, 9.18], [2.849, 8.241, 9.18], [8.599, 7.03, 10.198], [10.022, 14.113, 10.175], [3.299, 4.672, 10.144], [4.752, 11.743, 10.137], [5.239, 2.338, 10.13], [6.665, 9.414, 10.145], [5.046, 0.187, 10.359], [6.473, 7.255, 10.359], [1.165, 4.92, 10.386], [2.596, 11.978, 10.341], [0.989, 2.774, 10.502], [2.394, 9.831, 10.507], [2.9, 0.42, 10.508], [4.336, 7.497, 10.512], [6.248, 5.118, 10.554], [7.677, 12.2, 10.54], [4.755, 3.905, 11.528], [6.186, 10.978, 11.541], [3.227, 2.67, 12.367], [4.668, 9.735, 12.453], [5.192, 0.358, 12.493], [6.62, 7.426, 12.495], [1.34, 5.025, 12.607], [2.793, 12.088, 12.447], [1.151, 2.855, 12.694], [2.586, 9.966, 12.653], [3.066, 0.605, 12.66], [4.49, 7.656, 12.711], [4.217, 5.568, 12.739], [5.662, 12.66, 12.747], [6.252, 3.037, 12.758], [7.705, 10.128, 12.782], [0.902, 0.725, 12.843], [2.323, 7.821, 12.858], [8.038, 6.673, 13.644], [9.501, 13.644, 13.554], [15.392, 16.156, 15.204], [11.661, 14.1, 15.596], [14.988, 12.289, 14.67], [14.878, 20.086, 15.503], [18.584, 18.472, 15.512], [14.679, 24.331, 15.331], [18.481, 22.809, 15.497], [12.92, 16.388, 16.762], [16.356, 13.542, 16.89], [13.144, 12.083, 17.028], [12.509, 20.516, 17.133], [16.245, 18.194, 17.18], [19.716, 24.672, 17.288], [16.011, 22.33, 16.872], [17.724, 16.528, 19.693], [14.224, 14.507, 19.693], [10.725, 12.486, 19.693], [17.507, 20.571, 19.693], [14.007, 18.55, 19.693], [17.29, 24.614, 19.693], [13.79, 22.592, 19.693], [15.319, 16.528, 21.203], [11.819, 14.507, 21.203], [15.536, 12.486, 21.203], [15.102, 20.571, 21.203], [18.818, 18.55, 21.203], [14.885, 24.614, 21.203], [18.602, 22.592, 21.203], [12.913, 16.528, 23.474], [16.63, 14.507, 23.474], [13.13, 12.486, 23.474], [12.696, 20.571, 23.474], [16.413, 18.55, 23.474], [19.696, 24.614, 23.474], [16.196, 22.592, 23.474], [17.724, 16.528, 24.985], [14.224, 14.507, 24.985], [10.725, 12.486, 24.985], [17.507, 20.571, 24.985], [14.007, 18.55, 24.985], [17.29, 24.614, 24.985], [13.79, 22.592, 24.985]]}, "work_of_adhesion_is_capped": "The calculated work to part is larger than the metal's own work of cohesion, so the work of adhesion is the latter. The work to part is the interface's, and a margin of under about 0.1 J/m² doesn't settle which would break first.", "run_times": ["search of a film's placings with PET-MAD (114 atoms): 152 s on 16 vCPUs (AMD EPYC).", "r²SCAN+rVV10 relaxation of a slab, 5 runs (42 to 114 atoms): 93 to 1,309 s each on 16 vCPUs (AMD EPYC, Intel Xeon)."]}